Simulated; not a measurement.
{"formula": "TlAgCu2F8", "space_group": "I422", "property": "electric field gradients and quadrupole couplings", "method": {"name": "r²SCAN+U (U = 3 eV on Cu)", "program": "dft", "known_error": "In our tests on 74 crystals, none a known magnet or with a U, 83 quadrupole couplings lay typically 10% from the measured ones, but small ones can be far off, and in four salts with nearly degenerate d orbitals Fe's Mössbauer splittings were mostly 1.6 to 3 times too large."}, "notes": ["The gradients are for atoms at rest. Vzz is the tensor's principal value of largest size. A coupling is the size of eQVzz/h, for the isotope's tabulated quadrupole moment Q (Stone, IAEA, INDC(NDS)-0833, 2021).", "Spin–orbit coupling is left out, which can move the gradients at and beside Tl. In our tests it moved some heavy elements' by next to nothing, and Bi's in Bi₂Se₃ by over half.", "We haven't compared a gradient at Tl with measurement, so the known error doesn't cover it.", "The gradients are those of the magnetic state, whose order, uneven filling of the orbitals or slight distortion can give a site a gradient or an asymmetry that the structure's symmetry forbids. Where it makes a site's atoms differ, the largest is given. An NQR line leaves out the hyperfine field of that order, which would split it.", "The remaining notes are on the crystal's structure and ground state.", "In our tests on five chlorides and bromides, the gap in r²SCAN with a U was up to 1.5 eV too narrow. We have tested no fluoride, whose gap may be several eV too narrow.", "With spin–orbit coupling a gap in r²SCAN+U is usually too narrow, so it needn't be nearer the real one than the gap without.", "r²SCAN+U can choose the wrong magnetic order, or give one to a crystal that really has none.", "Where Cu is beyond divalent, the gap and the moments can be false: r²SCAN with a U gave both to LaCuO₃, whose films are paramagnetic metals (Wang et al., arXiv:2504.07369, 2025)."], "caution": "The crystal's structure or ground state is in some doubt; see the notes after the results.", "structure": {"cell": {"a": 5.468, "c": 10.247}, "sites": [["Tl", "2a", 0, 0, 0], ["Ag", "2b", 0, 0, 0.5], ["Cu", "4d", 0, 0.5, 0.25], ["F", "16k", 0.1617, 0.3054, 0.1231]], "relaxed_in": "r²SCAN+U (U = 3 eV on Cu)", "starting_structure": "a calculated one, made by putting other elements into a structure from the Materials Project or the Crystallography Open Database and relaxing it with the learned potential PET-OMat"}, "values": {"sites": {"Tl": {"Vzz_1e21_V_per_m2": 3.08, "asymmetry": 0.0}, "Ag": {"Vzz_1e21_V_per_m2": 3.67, "asymmetry": 0.0}, "Cu": {"Vzz_1e21_V_per_m2": -16.7, "asymmetry": 0.06, "Vzz_axis": "at right angles to c", "isotope": "63Cu", "quadrupole_coupling_size_MHz": 88.6, "highest_NQR_line_MHz": 44.3}, "F": {"Vzz_1e21_V_per_m2": 9.8, "asymmetry": 0.71}}}, "ground_state": {"method": "r²SCAN+U", "program": "dft", "energy_above_hull_meV_per_atom": 5, "magnetic_order": "antiferromagnetic", "kind_of_order_is_decided_in_this_method": false}, "notes_on_the_results": {"notes": ["Among the atoms of Cu, Vzz lies along 2 different directions.", "By Löwdin's projections, Cu's d orbitals hold 9.17 electrons, and dxy + dx²−y² − (dxz + dyz)/2 − dz² is −0.75, with z along the axis of Vzz. These counts move charge from anions to cations, so they compare only between sites with like neighbours, and to about 0.03 electron. A positive imbalance makes Vzz more positive, but uneven p orbitals, which aren't counted, often outweigh it.", "The remaining notes are on the crystal's structure and ground state.", "The magnetic order is undecided, since the lowest states are too close to rank with confidence.", "The electrons with a U may settle in several states, and this is the lowest that a search found in this cell."]}, "run_times": {"this_property": ["r²SCAN+U single point with electric field gradients (24 atoms, 128 k-points, spin-polarised): 58 s on 16 vCPUs (Intel Xeon).", "r²SCAN+U single point (24 atoms, 128 k-points, spin-polarised): 51 s on 16 vCPUs (Intel Xeon).", "Together these used 29 vCPU-minutes."]}}